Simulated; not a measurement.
{"formula": "Y8IrAg2", "space_group": "C2/m", "property": "plasma frequency and Fermi velocity", "method": {"name": "r²SCAN", "program": "The DFT code and BoltzTraP2 26.3.1", "known_error": "In our tests on 28 metals, its plasma frequencies missed the measured ones by 13% in the median and were mostly too high, most of all in the magnets Fe and FeSn, at 1.7 and 2.6 times the measured."}, "notes": ["BoltzTraP2 interpolated the bands from 1527 irreducible k-points. The sums over the Fermi surface are at 300 K, without spin–orbit coupling. The plasma frequency is Drude's, unscreened. All electrons are taken to have one mean free path λ, which isn't calculated. Correlations that make electrons heavier are left out.", "These are the figures of the magnetic order that is given, and can change much with that order."], "caution": "The crystal's structure or ground state is in some doubt; see the notes after the results.", "structure": {"cell": {"a": 17.582, "b": 5.224, "c": 6.825, "beta": 107.49}, "sites": [["Y", "4i", 0.0889, 0, 0.4308], ["Y", "4i", 0.1608, 0, 0.9712], ["Y", "4i", 0.2995, 0, 0.6849], ["Y", "4i", 0.471, 0, 0.2061], ["Ir", "2a", 0, 0, 0], ["Ag", "4i", 0.3163, 0, 0.2799]], "relaxed_in": "r²SCAN", "starting_structure": "a calculated one from the Alexandria database"}, "values": {"plasma_frequency_eV": 1.78, "rms_fermi_velocity_1e5_m_per_s": 2.25, "resistivity_times_mean_free_path_1e-16_ohm_m2": 37.1, "lowest_plasma_frequency_eV": 1.66, "highest_plasma_frequency_eV": 1.92, "resistivity_times_mean_free_path_along_best_axis_1e-16_ohm_m2": 32.9, "resistivity_times_mean_free_path_along_worst_axis_1e-16_ohm_m2": 45.2, "spin_polarisation_of_current_percent": 24}, "ground_state": {"method": "r²SCAN", "program": "dft", "energy_above_hull_meV_per_atom": 35, "magnetic_order": "ferromagnetic", "kind_of_order_is_decided_in_this_method": false}, "notes_on_the_results": {"notes": ["The plasma frequency is 1.92 eV along a, 1.76 along b and 1.66 normal to the ab plane, with a root mean square of 1.78.", "The resistivity times λ is 32.9 × 10⁻¹⁶ Ω m² at 5° from a, 35.2 along b and 45.2 at 5° from the normal to the ab plane, with a harmonic mean of 37.1.", "The mean plasma frequency is 1.40 eV for the majority spin and 1.10 eV for the minority spin, which add in squares. In these sums the two spins have 0.39 and 0.27 states per eV and atom, with root-mean-square velocities of 2.30 and 2.16 × 10⁵ m/s. With one relaxation time, the current's spin polarisation is 24%, in favour of the majority spin.", "The remaining notes are on the crystal's structure and ground state.", "The magnetic order is undecided, since a rougher run with opposed spins, which are slight within the atomic spheres, ended near or below parallel spins and wasn't followed up. DFT often gives a metal weak moments that the real one lacks, so this one's may not be real."]}, "run_times": {"this_property": ["r²SCAN single point with band energies, 9 runs (11 atoms, 320 k-points, spin-polarised): from 54 s (bands at 69 k-points) to 89 s (bands at 320 k-points) on 16 vCPUs (AMD EPYC), summing to 11 min.", "BoltzTraP2, band interpolation and Boltzmann transport, 4 runs (11 atoms): from 4 s (15 bands, 69 irreducible k-points) to 15 s (16 bands, 1,527 irreducible k-points) on 4 vCPUs (AMD EPYC), summing to 28 s.", "Together these used 3.0 vCPU-hours."]}}